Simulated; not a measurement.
{"formula": "K3MnO3Se", "space_group": "R3c", "property": "magnetic ordering temperature, exchange couplings and magnons", "method": {"name": "r²SCAN fit to collinear orders' energies, with a classical Monte Carlo", "program": "The DFT code and UppASD 6.0.2", "known_error": "On insulators in our tests, it came within a quarter of the measured ordering temperature for 8 of 17, and was mostly too high."}, "notes": ["These values belong to the calculated collinear order, which may well not be the real one, and another order would have others.", "The couplings are from the energies of collinear orders, with the relaxed crystal held. 10 runs were made, in cells of up to 32 atoms. The k-meshes have 16 to 32 points.", "The magnons are from linear spin-wave theory without anisotropy.", "The Curie–Weiss temperature is much rougher than an ordering temperature, and can have the wrong sign where couplings compete.", "A coupling's neighbours are the number of such pairs that an atom of its first site has, on average.", "With the same couplings, quantum spins S would have mean-field and Curie–Weiss temperatures (S + 1)/S times as large as these classical ones.", "For Cr, Mn, Fe and Ni, r²SCAN's couplings are about 1.2 to 2.2 times too strong (judging by Alaei et al., arXiv:2504.15764). Classical spins order too low, which partly hides that in the temperature.", "The remaining notes are on the crystal's structure and ground state.", "r²SCAN can choose the wrong magnetic order, or give one to a crystal that really has none."], "caution": "The crystal's structure or ground state is in some doubt; see the notes after the results.", "structure": {"cell": {"a": 9.592, "c": 13.222}, "sites": [["K", "18b", 0.0047, 0.3204, 0], ["Mn", "6a", 0, 0, 0.292], ["O", "18b", 0.0057, 0.1707, 0.8255], ["Se", "6a", 0, 0, 0.1157]], "relaxed_in": "r²SCAN", "starting_structure": "a calculated one, made by putting other elements into a structure from the Materials Project or the Crystallography Open Database and relaxing it with the learned potential PET-OMat"}, "values": {"neel_temperature_K": 4.7, "mean_field_temperature_K": 6.5, "curie_weiss_temperature_K": -1.6, "model_keeps_the_order": true, "magnon_bandwidth_meV": 2.3, "fastest_magnon_speed_km_per_s": 1.1, "slowest_magnon_speed_km_per_s": 0.52, "mean_spins_with_what_they_induce_μB": {"Mn": 2.0}, "chief_couplings": [{"pair": "Mn–Mn", "distance_Å": 5.96, "neighbours": 6, "spins": "opposed", "J_meV": -0.02}, {"pair": "Mn–Mn", "distance_Å": 6.61, "neighbours": 2, "spins": "opposed", "J_meV": -0.48}, {"pair": "Mn–Mn", "distance_Å": 7.08, "neighbours": 6, "spins": "parallel", "J_meV": 0.11}]}, "ground_state": {"method": "r²SCAN", "program": "dft", "energy_above_hull_meV_per_atom": 23, "magnetic_order": "antiferromagnetic"}, "notes_on_the_results": {"notes": ["They are fitted to E = −Σ J e·e over pairs of unit vectors, so a positive J favours parallel spins. There are 3 couplings, out to 7.1 Å, which take in those of longer bonds. The fit misses the energies by 0.00 meV per spin, where those energies span 1.4 meV per spin.", "All of one atom's couplings add up to: Mn +1.68 meV. In such a sum each counts as positive where it favours this order. In the model, parallel spins lie 1.0 meV per spin above this order, with the structure held.", "In the model this order is stable against every small turn, so no spiral, canting or other order lies lower.", "The remaining notes are on the crystal's structure and ground state.", "Without a U, the gap in r²SCAN of a compound with moments on an open d shell can be several times too narrow."]}, "run_times": {"this_property": ["r²SCAN single point, 3 runs (spin-polarised): from 15 s (16 atoms, 32 k-points) to 46 s (32 atoms, 16 k-points) on 4 vCPUs (Intel Xeon), summing to 88 s.", "r²SCAN single point, 7 runs (32 atoms, 16 k-points, spin-polarised): 9 to 22 s each on 16 vCPUs, summing to 1.8 min.", "UppASD, classical Heisenberg Monte Carlo temperature scan with the model's ground state and spin waves (2 spins and 14 couplings per cell, supercells of some thousands of spins): 20 s on 16 vCPUs (AMD EPYC).", "Together these used 41 vCPU-minutes."]}}